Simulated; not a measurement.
{"formula": "Mg4ZnIn5", "space_group": "P4/mmm", "property": "orbital make-up of the electronic states", "method": {"name": "r²SCAN, with Löwdin's projections of the states", "program": "our DFT code", "known_error": "In our tests on 61 crystals, our DFT code and VASP agreed within 0.05 eV on a centre and 1 point on a share nine times in ten, but another choice of orbitals often changes a share by 10 to 60% of itself, and typically moves a centre by 0.1 eV, or by 0.3 for an early metal's d and 0.7 for a metal's p."}, "notes": ["Our DFT code projects the states on free atoms' orbitals, made orthogonal by Löwdin's method, and our own script averages over energy, so counts and shares are approximate.", "A shell's centre is the mean energy of the middle 80% of its filled states, over all its element's atoms, and its marks are the means around their 10% and 90% points. Its count includes its share of the bonds, so a formally empty shell has one too.", "In our tests against measurement (in arXiv:1505.05245 and arXiv:2007.11150), r²SCAN put the d states of Zn and Cd 1.6 to 3.2 eV too high.", "Energies are from the Fermi level, and states are counted down to −17 eV. A shell may have gaps between its marks, so its centre is a mean and needn't be a level. Weight in a distant band can pull a mark far out, and the centre too.", "Densities of states are of both spins, and are converged to about 5%, except beside narrow peaks and in dips. Those at the Fermi level are averaged over about 0.1 eV, so beside a steep edge they take in its tail.", "The rest of the states lies in shells that aren't named, such as most elements' outer s, or in no orbital, as between the atoms. Most metals' empty p shells aren't projected on, so their neighbours' counts and shares take in part of that weight.", "These states are calculated without spin–orbit coupling, which would split In 5p."], "caution": "The crystal's structure or ground state is in some doubt; see the notes after the results.", "values": {"filled_shells": {"Zn 3d": {"electrons_per_atom": 10.0, "centre_eV": -7.66, "lower_mark_eV": -7.9, "upper_mark_eV": -7.4}, "In 5s": {"electrons_per_atom": 1.4, "centre_eV": -5.42, "lower_mark_eV": -8.6, "upper_mark_eV": -1.4}, "In 5p": {"electrons_per_atom": 2.7, "centre_eV": -3.18, "lower_mark_eV": -7.1, "upper_mark_eV": -0.6}}, "states_at_the_fermi_level_per_eV_per_atom": 0.37, "mean_states_per_eV_per_atom_in_ranges_from_the_fermi_level": {"−1.5 to 0 eV": 0.36, "−0.3 to 0 eV": 0.35, "0 to 0.3 eV": 0.36, "0 to 1.5 eV": 0.38}, "shares_at_the_fermi_level_percent": {"In 5p": 53, "In 5s": 13, "the rest": 34}, "states_at_the_fermi_level_per_eV_per_atom_of_its_element": {"Zn 3d": 0.009, "In 5s": 0.096, "In 5p": 0.39}}, "structure": {"cell": {"a": 3.202, "c": 21.615}, "sites": [["Mg", "2g", 0, 0, 0.196], ["Mg", "2g", 0, 0, 0.3983], ["Zn", "1a", 0, 0, 0], ["In", "1d", 0.5, 0.5, 0.5], ["In", "2h", 0.5, 0.5, 0.0925], ["In", "2h", 0.5, 0.5, 0.2971]], "relaxed_in": "r²SCAN", "starting_structure": "a calculated one from the Alexandria database"}, "ground_state": {"method": "r²SCAN", "program": "our DFT code", "energy_above_hull_meV_per_atom": 49, "magnetic_order": "none"}, "notes_on_the_results": {"notes": ["Within 1.5 eV of the Fermi level the density of states, per eV and atom and averaged over about 0.1 eV, is highest (0.42) at the upper end of that range. Within 1.5 eV of the Fermi level it is lowest (0.33) at −0.50 eV.", "The remaining notes are on the crystal's structure and ground state.", "The crystal's relaxation moved far from the starting structure."]}, "run_times": {"this_property": ["Our DFT code, r²SCAN single point with density of states (10 atoms, 363 k-points, 1,200-point k-mesh for the density of states): 15 s on 16 vCPUs (Intel Xeon)."]}}